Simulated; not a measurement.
{"formula": "Cs2NaCdF6", "space_group": "Fm-3m", "property": "electric field gradients and quadrupole couplings", "method": {"name": "r²SCAN", "program": "dft", "known_error": "In our tests on 74 crystals, none a known magnet or with a U, 83 quadrupole couplings lay typically 10% from the measured ones, but small ones can be far off, and in four salts with nearly degenerate d orbitals Fe's Mössbauer splittings were mostly 1.6 to 3 times too large."}, "notes": ["The gradients are for atoms at rest. Vzz is the tensor's principal value of largest size.", "The gradients are those of the magnetic state, whose order, uneven filling of the orbitals or slight distortion can give a site a gradient or an asymmetry that the structure's symmetry forbids. Where it makes a site's atoms differ, the largest is given.", "The remaining notes are on the crystal's structure and ground state.", "Without a U, r²SCAN can turn an insulating oxide or halide with moments into a metal.", "r²SCAN can give a metal moments that are too large, or that the real one lacks, and can choose the wrong order."], "caution": "The crystal's structure or ground state is in some doubt; see the notes after the results.", "values": {"sites": {"Cs": {"Vzz_1e21_V_per_m2": 0.0}, "Na": {"Vzz_1e21_V_per_m2": 0.0}, "Cd": {"Vzz_1e21_V_per_m2": 0.0}, "F": {"Vzz_1e21_V_per_m2": 12.9, "asymmetry": 0.0, "Vzz_axis": "along ⟨100⟩ (along its bonds to Cd and Na)"}}}, "structure": {"cell": {"a": 8.916}, "sites": [["Cs", "8c", 0.25, 0.25, 0.25], ["Na", "4a", 0, 0, 0], ["Cd", "4b", 0.5, 0.5, 0.5], ["F", "24e", 0.2591, 0, 0]], "relaxed_in": "r²SCAN", "starting_structure": "a calculated one from the Alexandria database"}, "ground_state": {"method": "r²SCAN", "program": "dft", "energy_above_hull_meV_per_atom": 4, "magnetic_order": "ferromagnetic"}, "notes_on_the_results": {"notes": ["Among the atoms of F, Vzz lies along 3 different directions.", "By Löwdin's projections, F's p orbital along the axis of Vzz holds 1.77 electrons, and the two across it 1.93 each on average. These counts move charge from anions to cations, so they compare only between sites with like neighbours, and to about 0.03 electron. In our tests an imbalance of under 0.2 electron followed the gradient poorly.", "The remaining notes are on the crystal's structure and ground state.", "The Cd ions lie on a symmetry axis and, by a rough count from the net moment, may have their d level partly filled. Uniform strains that split it led to no clearly lower state, but no run started from a Jahn–Teller distortion that alternates from ion to ion. So r²SCAN could have missed a gap that needs such a distortion, or an order of the orbitals or charges."]}, "run_times": {"this_property": ["r²SCAN single point with electric field gradients, 2 runs (10 atoms, spin-polarised): 9 s (10×10×10 k-mesh) and 19 s (13×13×13 k-mesh) on 16 vCPUs (AMD EPYC).", "r²SCAN single point (10 atoms, 8×8×8 k-mesh, spin-polarised): 38 s on 4 vCPUs (Intel Xeon).", "Together these used 10 vCPU-minutes."]}}